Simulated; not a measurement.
{"formula": "C24H42As2Cl2Pd", "space_group": "P-1", "property": "electric field gradients and quadrupole couplings", "method": {"name": "r²SCAN+rVV10", "program": "dft", "known_error": "In our tests on 74 crystals, 83 quadrupole couplings of various elements lay typically 10% from the measured ones, and within 25% four times in five, though small ones can be far off."}, "notes": ["The gradients are for atoms at rest. Vzz is the tensor's principal value of largest size. A coupling is the size of eQVzz/h, for the isotope's tabulated quadrupole moment Q (Stone, IAEA, INDC(NDS)-0833, 2021). A site's number counts its element's sites in the structure's order.", "Our tests had no ²H. Where water or a CH₃, NH₃ or NH₄ group turns, a measured coupling is an average, and can be far smaller.", "The remaining notes are on the crystal's structure and ground state.", "In a crystal of molecules, the gap in r²SCAN+rVV10 was typically 35 to 45% narrower than by G₀W₀ in our tests."], "structure": {"cell": {"a": 7.835, "b": 9.197, "c": 9.991, "alpha": 69.11, "beta": 82.23, "gamma": 76.94}, "sites": [["Pd", "1a", 0, 0, 0], ["C", "2i", 0.0785, 0.1358, 0.2725], ["C", "2i", 0.0974, 0.6665, 0.3369], ["C", "2i", 0.2068, 0.5557, -0.0046], ["C", "2i", 0.2187, 0.5303, 0.4314], ["C", "2i", 0.2313, 0.0115, 0.3395], ["C", "2i", 0.2768, 0.5531, 0.558], ["C", "2i", 0.2683, 0.393, 0.4064], ["C", "2i", 0.2745, 0.9853, 0.472], ["C", "2i", 0.3356, 0.6638, 0.9611], ["C", "2i", 0.3396, 0.9215, 0.2491], ["C", "2i", 0.3935, 0.7343, 0.8266], ["C", "2i", 0.394, 0.6907, 0.085], ["As", "2i", 0.2047, 0.8172, 0.1707], ["H", "2i", -0.0186, 0.0855, 0.2423], ["H", "2i", 0.0074, 0.6283, 0.288], ["H", "2i", 0.0172, 0.7406, 0.3956], ["H", "2i", 0.0122, 0.1978, 0.3455], ["H", "2i", 0.0835, 0.6041, 0.0443], ["H", "2i", 0.1213, 0.221, 0.1721], ["H", "2i", 0.1625, 0.5808, 0.6273], ["H", "2i", 0.1765, 0.5382, 0.8994], ["H", "2i", 0.1994, 0.0521, 0.5378], ["H", "2i", 0.2237, 0.3752, 0.3163], ["H", "2i", 0.2592, 0.4397, 0.0719], ["H", "2i", 0.3635, 0.4475, 0.6218], ["H", "2i", 0.3529, 0.2931, 0.4773], ["H", "2i", 0.344, 0.6535, 0.525], ["H", "2i", 0.3492, 0.7136, 0.738], ["H", "2i", 0.3886, 0.8985, 0.518], ["H", "2i", 0.3951, 1.0006, 0.151], ["H", "2i", 0.4479, 0.8329, 0.3058], ["H", "2i", 0.4349, 0.579, 0.1716], ["H", "2i", 0.4844, 0.8149, 0.8007], ["H", "2i", 0.5005, 0.7572, 0.0537], ["Cl", "2i", 0.2232, 0.139, 0.8922]], "relaxed_in": "r²SCAN+rVV10", "starting_structure": "a measured one from the Crystallography Open Database"}, "values": {"sites": {"Pd": {"Vzz_1e21_V_per_m2": null}, "C1": {"Vzz_1e21_V_per_m2": 0.59, "asymmetry": 0.49}, "C2": {"Vzz_1e21_V_per_m2": 1.42, "asymmetry": 0.44}, "C3": {"Vzz_1e21_V_per_m2": 0.49, "asymmetry": 0.59}, "C4": {"Vzz_1e21_V_per_m2": 2.89, "asymmetry": 0.69}, "C5": {"Vzz_1e21_V_per_m2": 2.88, "asymmetry": 0.68}, "C6": {"Vzz_1e21_V_per_m2": 0.51, "asymmetry": 0.76}, "C7": {"Vzz_1e21_V_per_m2": 2.03, "asymmetry": 0.51}, "C8": {"Vzz_1e21_V_per_m2": 2.08, "asymmetry": 0.46}, "C9": {"Vzz_1e21_V_per_m2": 2.81, "asymmetry": 0.72}, "C10": {"Vzz_1e21_V_per_m2": 1.37, "asymmetry": 0.48}, "C11": {"Vzz_1e21_V_per_m2": 2.07, "asymmetry": 0.47}, "C12": {"Vzz_1e21_V_per_m2": 1.62, "asymmetry": 0.45}, "As": {"Vzz_1e21_V_per_m2": -13.8, "asymmetry": 0.13, "isotope": "75As", "quadrupole_coupling_size_MHz": 104, "highest_NQR_line_MHz": 52.1}, "H1": {"Vzz_1e21_V_per_m2": 2.69, "asymmetry": 0.03, "isotope": "2H", "quadrupole_coupling_size_MHz": 0.186, "highest_NQR_line_MHz": 0.141}, "H2": {"Vzz_1e21_V_per_m2": 2.78, "asymmetry": 0.02, "isotope": "2H", "quadrupole_coupling_size_MHz": 0.192, "highest_NQR_line_MHz": 0.145}, "H3": {"Vzz_1e21_V_per_m2": 2.78, "asymmetry": 0.04, "isotope": "2H", "quadrupole_coupling_size_MHz": 0.192, "highest_NQR_line_MHz": 0.146}, "H4": {"Vzz_1e21_V_per_m2": 2.84, "asymmetry": 0.04, "isotope": "2H", "quadrupole_coupling_size_MHz": 0.196, "highest_NQR_line_MHz": 0.149}, "H5": {"Vzz_1e21_V_per_m2": 2.7, "asymmetry": 0.03, "isotope": "2H", "quadrupole_coupling_size_MHz": 0.187, "highest_NQR_line_MHz": 0.142}, "H6": {"Vzz_1e21_V_per_m2": 2.75, "asymmetry": 0.03, "isotope": "2H", "quadrupole_coupling_size_MHz": 0.19, "highest_NQR_line_MHz": 0.144}, "H7": {"Vzz_1e21_V_per_m2": 2.78, "asymmetry": 0.03, "isotope": "2H", "quadrupole_coupling_size_MHz": 0.192, "highest_NQR_line_MHz": 0.145}, "H8": {"Vzz_1e21_V_per_m2": 2.83, "asymmetry": 0.04, "isotope": "2H", "quadrupole_coupling_size_MHz": 0.195, "highest_NQR_line_MHz": 0.148}, "H9": {"Vzz_1e21_V_per_m2": 2.94, "asymmetry": 0.06, "isotope": "2H", "quadrupole_coupling_size_MHz": 0.203, "highest_NQR_line_MHz": 0.156}, "H10": {"Vzz_1e21_V_per_m2": 2.95, "asymmetry": 0.06, "isotope": "2H", "quadrupole_coupling_size_MHz": 0.204, "highest_NQR_line_MHz": 0.156}, "H11": {"Vzz_1e21_V_per_m2": 2.78, "asymmetry": 0.02, "isotope": "2H", "quadrupole_coupling_size_MHz": 0.192, "highest_NQR_line_MHz": 0.145}, "H12": {"Vzz_1e21_V_per_m2": 2.83, "asymmetry": 0.04, "isotope": "2H", "quadrupole_coupling_size_MHz": 0.196, "highest_NQR_line_MHz": 0.149}, "H13": {"Vzz_1e21_V_per_m2": 2.96, "asymmetry": 0.06, "isotope": "2H", "quadrupole_coupling_size_MHz": 0.205, "highest_NQR_line_MHz": 0.157}, "H14": {"Vzz_1e21_V_per_m2": 2.81, "asymmetry": 0.04, "isotope": "2H", "quadrupole_coupling_size_MHz": 0.194, "highest_NQR_line_MHz": 0.147}, "H15": {"Vzz_1e21_V_per_m2": 2.95, "asymmetry": 0.07, "isotope": "2H", "quadrupole_coupling_size_MHz": 0.204, "highest_NQR_line_MHz": 0.157}, "H16": {"Vzz_1e21_V_per_m2": 2.95, "asymmetry": 0.06, "isotope": "2H", "quadrupole_coupling_size_MHz": 0.204, "highest_NQR_line_MHz": 0.156}, "H17": {"Vzz_1e21_V_per_m2": 2.69, "asymmetry": 0.04, "isotope": "2H", "quadrupole_coupling_size_MHz": 0.186, "highest_NQR_line_MHz": 0.141}, "H18": {"Vzz_1e21_V_per_m2": 2.8, "asymmetry": 0.04, "isotope": "2H", "quadrupole_coupling_size_MHz": 0.193, "highest_NQR_line_MHz": 0.147}, "H19": {"Vzz_1e21_V_per_m2": 2.69, "asymmetry": 0.03, "isotope": "2H", "quadrupole_coupling_size_MHz": 0.186, "highest_NQR_line_MHz": 0.141}, "H20": {"Vzz_1e21_V_per_m2": 2.94, "asymmetry": 0.07, "isotope": "2H", "quadrupole_coupling_size_MHz": 0.203, "highest_NQR_line_MHz": 0.156}, "H21": {"Vzz_1e21_V_per_m2": 2.71, "asymmetry": 0.04, "isotope": "2H", "quadrupole_coupling_size_MHz": 0.187, "highest_NQR_line_MHz": 0.142}, "Cl": {"Vzz_1e21_V_per_m2": 19.0, "asymmetry": 0.11, "Vzz_axis": "towards a neighbouring Pd", "isotope": "35Cl", "quadrupole_coupling_size_MHz": 37.6, "highest_NQR_line_MHz": 18.8}}}, "ground_state": {"method": "r²SCAN+rVV10", "program": "dft", "energy_above_hull_meV_per_atom": 130, "magnetic_order": "none"}, "notes_on_the_results": {"notes": ["In 10²¹ V/m², Vzz comes out as −6.71 (asymmetry 0.71) at Pd. That isn't given as a value, since it's what is left of large parts that cancel, on which our codes have disagreed.", "By Löwdin's projections, Cl's p orbital along the axis of Vzz holds 1.64 electrons, and the two across it 1.96 each on average. These counts move charge from anions to cations, so they compare only between sites with like neighbours, and to about 0.03 electron. In our tests such counts followed large changes of a gradient, but not always those of about 10%."]}, "run_times": {"this_property": ["r²SCAN+rVV10 single point with electric field gradients (71 atoms, 64 k-points): 28 s on 16 vCPUs (AMD EPYC).", "r²SCAN+rVV10 single point (71 atoms, 64 k-points): 44 s on 16 vCPUs (AMD EPYC).", "Together these used 19 vCPU-minutes."]}}